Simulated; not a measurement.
{"formula": "RbK2NpCl6", "space_group": "P2_1/c", "property": "Mössbauer parameters", "of": {"nucleus": "237Np"}, "method": {"name": "r²SCAN", "program": "dft", "known_error": "In our tests its isomer shifts missed 6 measured ones by 6 mm/s on average, of a range of 92."}, "notes": ["The parameters are for atoms at rest. They are calculated with harder PAW data than usual. Velocities are for the γ ray of 59.54 keV. They are calculated without the U, on the structure and in the magnetic order that r²SCAN+U gave. The coupling is eQVzz, for the ground level's tabulated quadrupole moment Q of +3886 mb (Stone, IAEA, INDC(NDS)-0833, 2021).", "The isomer shift is against NpAl₂, from the density at the nucleus by a straight line that is fitted to the measured shifts of 6 sites. So few sites, of which only one is in a metal, make the known error itself unsure. The one of Np(VI) was missed by 16 mm/s when it was left out of the fit. We haven't compared this nucleus's calculated couplings with measured ones.", "Spin–orbit coupling is left out, which can move the gradients at and beside Np. In our tests it moved some heavy elements' by next to nothing, and Bi's in Bi₂Se₃ by over half.", "The gradients are those of the magnetic state, whose order, uneven filling of the orbitals or slight distortion can give a site a gradient or an asymmetry that the structure's symmetry forbids.", "The remaining notes are on the crystal's structure and ground state.", "The ground state's moments on neptunium are the spins alone, without the orbital moments that spin–orbit coupling brings. The real moments on neptunium, and their order, may be quite different, or they may vanish.", "r²SCAN+U can choose the wrong magnetic order, or give one to a crystal that really has none."], "caution": "The crystal's structure or ground state is in some doubt; see the notes after the results.", "structure": {"cell": {"a": 7.539, "b": 8.208, "c": 13.496, "beta": 126.42}, "sites": [["Rb", "2a", 0, 0, 0], ["K", "4e", 0.271, 0.0773, 0.7396], ["Np", "2d", 0.5, 0, 0.5], ["Cl", "4e", 0.1225, 0.0802, 0.2714], ["Cl", "4e", 0.2685, 0.6735, 0.0621], ["Cl", "4e", 0.4305, 0.222, 0.0893]], "relaxed_in": "r²SCAN+U (U = 1 eV on Np)", "starting_structure": "a calculated one from the Alexandria database"}, "values": {"sites": {"Np": {"isomer_shift_mm_per_s": 30, "quadrupole_coupling_mm_per_s": null}}}, "ground_state": {"method": "r²SCAN+U", "program": "dft", "energy_above_hull_meV_per_atom": 38, "magnetic_order": "ferromagnetic", "kind_of_order_is_decided_in_this_method": false}, "notes_on_the_results": {"notes": ["At Np the calculation gives a quadrupole coupling eQVzz of −18.67 mm/s, from Vzz = −9.54 at 45° to its shortest bond (to Cl) and η = 0.94, with Vzz in 10²¹ V/m².", "No quadrupole coupling is given as a value, since the f shell may be partly filled, and this calculation can't be relied on for which of its orbitals are filled.", "No hyperfine field is given, since at Np it usually comes mostly from the 5f electrons' orbital moment, which needs spin–orbit coupling.", "The remaining notes are on the crystal's structure and ground state.", "The magnetic order is undecided, since the lowest states are too close to rank with confidence. The spins lie 7.5 Å or more apart and hardly couple, so they would be paramagnetic at all but the lowest temperatures.", "The electrons with a U may settle in several states, and this is the lowest that a search found in this cell."]}, "run_times": {"this_property": ["r²SCAN single point (20 atoms, 18 k-points, spin-polarised): 2.2 min on 4 vCPUs (Intel Xeon).", "r²SCAN single point (20 atoms, 60 k-points, spin-polarised): 43 s on 16 vCPUs (AMD EPYC).", "r²SCAN single point with electric field gradients (20 atoms, 60 k-points, spin-polarised, 800 eV cutoff): 2.6 min on 16 vCPUs (Intel Xeon).", "Together these used 62 vCPU-minutes."]}}